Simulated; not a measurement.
{"formula": "CaFe5O7", "space_group": "Cmcm", "property": "a calculation that gave no result", "of": {"calculation": "a slab", "settings": {"faces": 3, "most_electrons": 3000, "hybrid_electrons": 1650, "states": true, "thickness": 12, "hybrid": true}, "face": "(0 0 1)", "cut": "2 of 2"}, "method": {"name": "a slab, for the crystal as relaxed in r²SCAN+U (U = 2.5 eV on Fe)", "program": "dft"}, "notes": ["Those differ slightly, which adds to the error of any difference between the runs, and can by itself fail a check.", "The remaining notes are on the crystal's structure and ground state.", "In our tests on oxides, the gap in r²SCAN with a U missed measured ones by 0.5 eV on average, and was about as often too wide as too narrow.", "r²SCAN+U can choose the wrong magnetic order, or give one to a crystal that really has none."], "caution": "The crystal's structure or ground state is in some doubt; see the notes after the results.", "structure": {"cell": {"a": 3.066, "b": 9.988, "c": 18.232}, "sites": [["Ca", "4c", 0, 0.2266, 0.25], ["Fe", "4a", 0, 0, 0], ["Fe", "8f", 0, 0.2677, 0.5756], ["Fe", "8f", 0, 0.4743, 0.1561], ["O", "4c", 0, 0.5584, 0.25], ["O", "8f", 0, 0.0977, 0.0983], ["O", "8f", 0, 0.1723, 0.6654], ["O", "8f", 0, 0.3519, 0.0319]], "relaxed_in": "r²SCAN+U (U = 2.5 eV on Fe)", "starting_structure": "a calculated one from the Materials Project"}, "ground_state": {"method": "r²SCAN+U", "program": "dft", "energy_above_hull_meV_per_atom": 25, "magnetic_order": "antiferromagnetic"}, "notes_on_the_results": {"notes": ["The slab of (0 0 1) gave no values. The electrons did not reach self-consistency.", "The remaining notes are on the crystal's structure and ground state.", "Another structure of this formula, one from the Materials Project in space group P2_1/m, lies 17 meV per atom below the crystal.", "The lowest calculated mixture of competing phases rests on the fitted energy of Fe, with which that metal's compounds are usually off by 0.1 eV for each of its atoms, and seldom by over 0.3. Alloys and other metal-rich compounds of Fe are left out in r²SCAN+U, and one of them might lower the mixture.", "In its magnetic order, a distortion shifts atoms by up to 0.01 Å, which is averaged out in the structure that is given."]}, "run_times": {"this_calculation": ["The learned potential PET-OMat, first guess at the structure, which DFT may not use (52 atoms): 9 s on 4 vCPUs (AMD EPYC).", "The learned potential PET-OMat, screening and relaxations of candidate slabs, 5 runs: from 9 s (at most 96 atoms) to 7.2 min (at most 196 atoms, 7 faces) on 16 vCPUs, summing to 12 min.", "r²SCAN+U relaxation in a fixed cell, 8 runs (spin-polarised): from 1.9 min (52 atoms, 12 k-points, cell with vacuum, 6 steps) to 23 min (156 atoms, 4 k-points, cell with vacuum, 10 steps) on 16 vCPUs (AMD EPYC), summing to 62 min.", "r²SCAN+U relaxation in a fixed cell (260 atoms, 3 k-points, spin-polarised, cell with vacuum, 6 steps): 13 min on 32 vCPUs (AMD EPYC).", "r²SCAN+U single point, 13 runs (spin-polarised): from 25 s (52 atoms, 6 k-points, cell with vacuum) to 16 min (260 atoms, 6 k-points, cell with vacuum) on 16 vCPUs (AMD EPYC), summing to 54 min.", "r²SCAN+U single point with band energies (260 atoms, 6 k-points, bands at 11 k-points, spin-polarised, cell with vacuum): 18 min on 32 vCPUs (AMD EPYC).", "r²SCAN+U single point with band energies, 3 runs (spin-polarised): from 14 s (52 atoms, 12 k-points, bands at 1 k-point) to 16 min (156 atoms, 8 k-points, bands at 14 k-points, cell with vacuum) on 16 vCPUs (AMD EPYC), summing to 25 min.", "HSE06 single point with band energies (52 atoms, 12 k-points, bands at 2 k-points, spin-polarised): 94 s on 32 vCPUs (AMD EPYC).", "PBEsol+U single point, 2 runs (52 atoms, 9 k-points, spin-polarised): 23 to 34 s each on 4 vCPUs (AMD EPYC).", "PBEsol+U search for the lowest filling of the orbitals (52 atoms, 9 k-points, spin-polarised, light settings): 84 s on 16 vCPUs (AMD EPYC).", "HSE06 single point with band energies (52 atoms, 12 k-points, bands at 2 k-points, spin-polarised): 13 min on 32 vCPUs (AMD EPYC).", "HSE06 single point, with its SCF unconverged, 3 runs (spin-polarised, cell with vacuum): from 47 min (104 atoms, 3 k-points) to 2.9 h (156 atoms, 2 k-points) on 32 vCPUs (Intel Xeon), summing to 4.5 h.", "HSE06 single point, with its SCF unconverged (52 atoms, 6 k-points, spin-polarised, cell with vacuum): 12 min on 16 vCPUs (AMD EPYC).", "HSE06 single point (156 atoms, 2 k-points, spin-polarised, cell with vacuum): 17 h on 32 vCPUs (Intel Xeon).", "HSE06 single point (52 atoms, 6 k-points, spin-polarised, cell with vacuum): 1.9 h on 16 vCPUs (AMD EPYC).", "r²SCAN+U relaxation in a fixed cell, with its SCF unconverged, 2 runs (52 atoms, 12 k-points, spin-polarised, cell with vacuum): 18 to 25 min each on 16 vCPUs (AMD EPYC).", "r²SCAN+U relaxation in a fixed cell, with its SCF unconverged (52 atoms, 12 k-points, spin-polarised, cell with vacuum): 2.3 h on 32 vCPUs (AMD EPYC).", "Together these used 866 vCPU-hours."]}}